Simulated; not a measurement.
{"formula": "Li7NpS6", "space_group": "R3", "property": "Bader charges", "method": {"name": "r²SCAN, with Bader's analysis of the density", "program": "our DFT code", "known_error": "In our tests on over 100 crystals, our DFT code's and VASP's mean charges of an element differed by 0.01 e in the median, and by about 0.3 e at most, in perchlorates, where our DFT code's match a calculation with all the electrons."}, "notes": ["A Bader charge is not an oxidation state: in a salt it's usually smaller, and in an alloy it also counts how the atoms share the space.", "Our own script averages the atoms' charges, and gives any maximum of the density on a bond between two like atoms of a non-metal or metalloid to those atoms.", "The values leave out spin–orbit coupling.", "The remaining notes are on the crystal's structure and ground state.", "A partly filled 5f shell has several states in r²SCAN, and a calculation can end in one that is up to 0.1 eV per atom above the lowest, with another gap and another ranking of the magnetic orders.", "The ground state's moments on neptunium are the spins alone, without the orbital moments that spin–orbit coupling brings. The real moments on neptunium, and their order, may be quite different, or they may vanish.", "r²SCAN puts the filled 5f levels of neptunium too high and the empty ones too low, so the real gap may be much wider than r²SCAN's.", "With spin–orbit coupling a gap in r²SCAN is usually too narrow, so it needn't be nearer the real one than the gap without.", "r²SCAN can choose the wrong magnetic order, or give one to a crystal that really has none."], "caution": "The crystal's structure or ground state is in some doubt; see the notes after the results.", "structure": {"cell": {"a": 6.924, "c": 18.741}, "sites": [["Li", "3a", 0, 0, 0], ["Li", "9b", 0.0049, 0.7096, 0.5545], ["Li", "9b", 0.0091, 0.3691, 0.458], ["Np", "3a", 0, 0, 0.3396], ["S", "9b", 0.034, 0.6766, 0.0886], ["S", "9b", 0.0401, 0.3428, 0.9243]], "relaxed_in": "r²SCAN", "starting_structure": "a calculated one from the Alexandria database"}, "values": {"mean_charges_e": {"Li": 0.89, "Np": 2.07, "S": -1.38}, "mean_basin_volumes_Å3": {"Li": 3.7, "Np": 17.9, "S": 35.8}}, "ground_state": {"method": "r²SCAN", "program": "our DFT code", "energy_above_hull_meV_per_atom": 58, "magnetic_order": "ferromagnetic", "kind_of_order_is_decided_in_this_method": false}, "notes_on_the_results": {"notes": ["The remaining notes are on the crystal's structure and ground state.", "The magnetic order is undecided, since the lowest states are too close to rank with confidence.", "The gap depends on the order: in r²SCAN and on the same k-points, another state, with opposed spins and no net moment, has a gap that is 0.06 eV wider."]}, "run_times": {"this_property": ["Our DFT code, r²SCAN single point with Bader charges (14 atoms, 200 k-points, spin-polarised): 45 s on 16 vCPUs (Intel Xeon)."]}}